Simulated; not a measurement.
{"formula": "NbV2Te6", "space_group": "C2/m", "property": "magnetic ground state among collinear orders", "method": {"name": "r²SCAN+rVV10", "program": "dft", "known_error": "On metals of V to Ni other than oxides and halides in our tests, it told rightly whether a magnet has a net moment or is an antiferromagnet in 82 of 96, made strong magnets' net moments 14% too large on average, and gave moments to 13 of 22 that have no magnetic order. Its competing phases and elements may have used any of our builds. Put on one zero, their energies agreed within 0.13 meV per atom in nine of ten, but about one magnetic run in fifty ended in another state."}, "notes": ["The moments are spins alone, and a site's is that within a sphere whose radius is about 0.4 of its atom's shortest bond.", "A label such as Te1 counts that element's sites, in the structure's order.", "The values with spin–orbit coupling rest on a further run, with no atom moved and the spins started along c. All the others leave it out.", "Plain r²SCAN's moments in the antiferromagnetic metals that we tested were about right where the measured ones are large, but 1 to 2 μB too high where those are about 2 μB or less. Plain r²SCAN also gives moments, small or large, to many metals that have no magnetic order."], "caution": "Some of these results are doubtful; see the notes after them.", "values": {"magnetic_order": "antiferromagnetic", "kind_of_order_is_decided_in_this_method": true, "net_moment_μB_per_formula_unit": 0.0, "site_moments_μB": {"V": [1.65, -1.65], "Te1": [0.08, -0.08], "Te2": [0.07, -0.07]}, "with_spin_orbit": {"sizes_of_spin_moments_μB": {"V": 1.67}}, "without_it_on_the_same_k_points": {"sizes_of_spin_moments_μB": {"V": 1.66}}, "list_of_orders": [{"order": "the ground state's order (spins opposed in none of the V–V pairs at 3.63 Å, all at 4.05 Å, all at 6.16 Å, none at 7.12 Å and 2/3 at 7.15 Å)", "energy_meV_per_magnetic_atom": -13.3}, {"order": "spins opposed in none of the V–V pairs at 3.63 Å, none at 4.05 Å, all at 6.16 Å, none at 7.12 Å and all at 7.15 Å", "energy_meV_per_magnetic_atom": -6.1}, {"order": "spins opposed in none of the V–V pairs at 3.63 Å, none at 4.05 Å, all at 6.16 Å, all at 7.12 Å and 2/3 at 7.15 Å", "energy_meV_per_magnetic_atom": -5.2}, {"order": "spins opposed in none of the V–V pairs at 3.63 Å, all at 4.05 Å, all at 6.16 Å, all at 7.12 Å and all at 7.15 Å", "energy_meV_per_magnetic_atom": -0.9}, {"order": "parallel spins", "energy_meV_per_magnetic_atom": 0}, {"order": "spins opposed in all of the V–V pairs at 3.63 Å, half at 4.05 Å, all at 6.16 Å, half at 7.12 Å and none at 7.15 Å", "energy_meV_per_magnetic_atom": 39}]}, "structure": {"cell": {"a": 17.502, "b": 3.587, "c": 8.228, "beta": 110.93}, "sites": [["Nb", "2a", 0, 0, 0], ["V", "4i", 0.3395, 0, 0.6784], ["Te", "4i", 0.17, 0, 0.0842], ["Te", "4i", 0.1699, 0, 0.5778], ["Te", "4i", 0.4971, 0, 0.2572]], "relaxed_in": "r²SCAN+rVV10", "starting_structure": "a calculated one from the Alexandria database"}, "ground_state": {"method": "r²SCAN+rVV10", "program": "dft", "energy_above_hull_meV_per_atom": 73}, "notes_on_the_results": {"notes": ["By their coarse meshes of k-points, the list's energies can be several meV off.", "Spins are parallel out to 3.59 Å, and opposed in all of the V–V pairs at 3.88 Å.", "This is the lowest state found from 20 collinear starts. The list's distances and energies, per V, are from rougher runs with fewer k-points, on the structure relaxed from parallel spins. With the two compared states relaxed and with the full k-points, this state lies 32 meV per V below parallel spins. The list leaves out further states, from +3.7 up.", "This order ends lower than in the list, after a relaxation that strains the crystal by up to 1.5% and shifts atoms by up to 0.08 Å."]}}